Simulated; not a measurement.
{"series": "The ions of B(OMe)X2, in the gas", "what_changes": "the ligand X", "about": "These values are gathered from the members' own records, and the series may have further members that aren't given here. A pair of members is compared in the methods that have both. The methods disagree on it if two put it in opposite orders, each by more than any stated margin, and it's otherwise too close to tell if one is within that margin. Signs are counted likewise. A percentage is null where the mean size is within the margin. Agreement between methods doesn't show that they're right.", "quantities": [{"quantity": "the vertical ionisation energy, in eV", "methods_and_checks": ["Single points in PySCF, in a triple-zeta basis with diffuse functions (quadruple zeta for CCSD(T)), on ωB97X-D3(BJ) structures, with a shared spin–orbit shift and, unless the value is vertical, zero-point energy. A member may never have been made. The check that follows covers only the members that are marked as within it. On 58 measured vertical ionisation energies of main-group molecules (all closed-shell, and mostly halides, hydrides and organics), ωB97M-V is off by a mean of 0.14 eV (1.3%), which passes the limit of 3% that was set beforehand, as do its trends."], "members": [{"member": "BH2(OMe) (X = H)", "ωB97M-V": 11.33, "PBE0-D3(BJ)": 11.14, "r²SCAN-D4": 10.96, "B2GP-PLYP-D3(BJ)": 11.47, "CCSD(T)": 11.55}, {"member": "BMe2(OMe) (X = Me)", "ωB97M-V": 10.4, "PBE0-D3(BJ)": 10.15, "r²SCAN-D4": 9.92, "B2GP-PLYP-D3(BJ)": 10.37, "CCSD(T)": 10.58}, {"member": "BCl2(OMe) (X = Cl)", "ωB97M-V": 11.47, "PBE0-D3(BJ)": 11.15, "r²SCAN-D4": 10.86, "B2GP-PLYP-D3(BJ)": 11.48, "CCSD(T)": 11.59}], "agreement": {"margin": 0.05, "all methods": {"on_each_member's_sign": {"agree": 3, "disagree": 0}, "on_each_pair's_order": {"agree": 2, "disagree": 1}}, "PBE0-D3(BJ) against ωB97M-V": {"on_each_member's_sign": {"agree": 3, "disagree": 0}, "on_each_pair's_order": {"agree": 2, "disagree": 0, "too_close_to_tell": 1}, "mean_difference": -0.253, "mean_absolute_difference_as_percent_of_the_mean_size": 2.3, "mean_absolute_difference_in_changes_between_members_as_percent_of_their_mean_size": 12.1}, "r²SCAN-D4 against ωB97M-V": {"on_each_member's_sign": {"agree": 3, "disagree": 0}, "on_each_pair's_order": {"agree": 2, "disagree": 1}, "mean_difference": -0.487, "mean_absolute_difference_as_percent_of_the_mean_size": 4.4, "mean_absolute_difference_in_changes_between_members_as_percent_of_their_mean_size": 22.4}, "B2GP-PLYP-D3(BJ) against ωB97M-V": {"on_each_member's_sign": {"agree": 3, "disagree": 0}, "on_each_pair's_order": {"agree": 2, "disagree": 0, "too_close_to_tell": 1}, "mean_difference": 0.04, "mean_absolute_difference_as_percent_of_the_mean_size": 0.5, "mean_absolute_difference_in_changes_between_members_as_percent_of_their_mean_size": 15.9}, "CCSD(T) against ωB97M-V": {"on_each_member's_sign": {"agree": 3, "disagree": 0}, "on_each_pair's_order": {"agree": 2, "disagree": 0, "too_close_to_tell": 1}, "mean_difference": 0.173, "mean_absolute_difference_as_percent_of_the_mean_size": 1.6, "mean_absolute_difference_in_changes_between_members_as_percent_of_their_mean_size": 9.3}}}, {"quantity": "the adiabatic ionisation energy, in eV", "methods_and_checks": ["Single points in PySCF, in a triple-zeta basis with diffuse functions (quadruple zeta for CCSD(T)), on ωB97X-D3(BJ) structures, with a shared spin–orbit shift and, unless the value is vertical, zero-point energy. A member may never have been made. Each ion has the lowest form that any start reached. Other isomers weren't searched for, and may lie lower. The check that follows covers only the members that are marked as within it. On 34 measured adiabatic ionisation energies of main-group molecules (mostly small hydrides, halides and alkyls, and none of Ga, In, Sn or Zn), ωB97M-V is off by a mean of 0.16 eV (1.6%), which passes the limit of 3% that was set beforehand, as do its trends."], "members": [{"member": "BH2(OMe) (X = H)", "ωB97M-V": 10.29, "PBE0-D3(BJ)": 10.1, "r²SCAN-D4": 9.92, "B2GP-PLYP-D3(BJ)": 10.34, "CCSD(T)": 10.51}, {"member": "BMe2(OMe) (X = Me)", "ωB97M-V": 9.58, "PBE0-D3(BJ)": 9.39, "r²SCAN-D4": 9.23, "B2GP-PLYP-D3(BJ)": 9.54, "CCSD(T)": 9.71}, {"member": "BCl2(OMe) (X = Cl)", "ωB97M-V": 10.96, "PBE0-D3(BJ)": 10.77, "r²SCAN-D4": 10.69, "B2GP-PLYP-D3(BJ)": 10.93, "CCSD(T)": 11.09}], "agreement": {"margin": 0.05, "all methods": {"on_each_member's_sign": {"agree": 3, "disagree": 0}, "on_each_pair's_order": {"agree": 3, "disagree": 0}}, "PBE0-D3(BJ) against ωB97M-V": {"on_each_member's_sign": {"agree": 3, "disagree": 0}, "on_each_pair's_order": {"agree": 3, "disagree": 0}, "mean_difference": -0.19, "mean_absolute_difference_as_percent_of_the_mean_size": 1.8, "mean_absolute_difference_in_changes_between_members_as_percent_of_their_mean_size": 0.0}, "r²SCAN-D4 against ωB97M-V": {"on_each_member's_sign": {"agree": 3, "disagree": 0}, "on_each_pair's_order": {"agree": 3, "disagree": 0}, "mean_difference": -0.33, "mean_absolute_difference_as_percent_of_the_mean_size": 3.2, "mean_absolute_difference_in_changes_between_members_as_percent_of_their_mean_size": 7.2}, "B2GP-PLYP-D3(BJ) against ωB97M-V": {"on_each_member's_sign": {"agree": 3, "disagree": 0}, "on_each_pair's_order": {"agree": 3, "disagree": 0}, "mean_difference": -0.00667, "mean_absolute_difference_as_percent_of_the_mean_size": 0.4, "mean_absolute_difference_in_changes_between_members_as_percent_of_their_mean_size": 6.5}, "CCSD(T) against ωB97M-V": {"on_each_member's_sign": {"agree": 3, "disagree": 0}, "on_each_pair's_order": {"agree": 3, "disagree": 0}, "mean_difference": 0.16, "mean_absolute_difference_as_percent_of_the_mean_size": 1.6, "mean_absolute_difference_in_changes_between_members_as_percent_of_their_mean_size": 6.5}}}, {"quantity": "the peak of the total cross section for ionisation by electrons, in Å²", "methods_and_checks": ["The binary-encounter-Bethe (BEB) model, on PySCF's Hartree–Fock orbitals with its threshold moved to DFT's ionisation energy, or on G₀W₀'s levels from ωB97X-D3(BJ). Both have core potentials beyond Ne. On 13 measured peak cross sections of main-group molecules (etchants, CO2 and halides of Si, Ga, Ge and Sn), BEB on Hartree–Fock's levels is off by a mean of 1.54 Å² (20.6%), and it misses the limits that were set beforehand (20% in values, 50% in their differences, and 85% of those with the right sign). On those 13, BEB on G₀W₀'s levels is off by 22.7%, and misses the limits too. On 7 more (alcohols, oxides of nitrogen and C2H2), which are too few to judge, the two are off by 12.5% and 20.6%, or 16.1% and 19.5% with a rough value for SiMe4."], "members": [{"member": "BH2(OMe) (X = H)", "BEB on Hartree–Fock's levels": 6.6, "BEB on G₀W₀'s levels": 7.11}, {"member": "BMe2(OMe) (X = Me)", "BEB on Hartree–Fock's levels": 11.8, "BEB on G₀W₀'s levels": 13.0}, {"member": "BCl2(OMe) (X = Cl)", "BEB on Hartree–Fock's levels": 11.4, "BEB on G₀W₀'s levels": 12.7}], "agreement": {"BEB on G₀W₀'s levels against BEB on Hartree–Fock's levels": {"on_each_member's_sign": {"agree": 3, "disagree": 0}, "on_each_pair's_order": {"agree": 3, "disagree": 0}, "mean_difference": 1.0, "mean_absolute_difference_as_percent_of_the_mean_size": 10.1, "mean_absolute_difference_in_changes_between_members_as_percent_of_their_mean_size": 15.2}}}, {"quantity": "the mean static electronic polarisability, in Å³", "methods_and_checks": ["ωB97M-V without its VV10 term, in PySCF, with all electrons in x2c-TZVPPall and diffuse functions. The polarisability is the electronic part alone, from the dipole in small static fields. The check that follows covers only the members that are marked as within it. On 16 measured polarisabilities (of hydrides, halides, three metallocenes and OsO4), ωB97M-V is off by a mean of 0.31 Å³ (3.6%), which passes the limit of 6% that was set beforehand, as do its trends."], "members": [{"member": "BH2(OMe) (X = H)", "ωB97M-V": 5.04}, {"member": "BMe2(OMe) (X = Me)", "ωB97M-V": 8.61}, {"member": "BCl2(OMe) (X = Cl)", "ωB97M-V": 8.73}]}]}